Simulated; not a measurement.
{"formula": "KAgTeF6", "space_group": "P3", "property": "band gap", "method": {"name": "HSE06, without phonons or spin–orbit coupling, but for the values that name the coupling", "program": "dft"}, "notes": ["The change that spin–orbit coupling makes to the gap is from HSE06 made self-consistent with it."], "values": {"band_gap_eV": 5.25, "gap_type": "indirect", "valence_top_at": "L", "conduction_bottom_at": "M", "least_direct_gap_eV": 5.41, "least_direct_gap_at": "M", "band_gap_with_spin_orbit_eV": 5.1, "least_direct_gap_with_spin_orbit_eV": 5.26}, "structure": {"cell": {"a": 6.267, "c": 4.123}, "sites": [["K", "1a", 0, 0, 0], ["Ag", "1b", "1/3", "2/3", 0.4926], ["Te", "1c", "2/3", "1/3", 0.3958], ["F", "3d", 0.3031, 0.0188, 0.5145], ["F", "3d", 0.4561, 0.3773, 0.0867]], "relaxed_in": "r²SCAN", "starting_structure": "a calculated one from the Alexandria database"}, "ground_state": {"method": "r²SCAN", "program": "dft", "energy_above_hull_meV_per_atom": 49, "band_gap_eV": 3.96, "band_gap_with_spin_orbit_eV": 3.78, "magnetic_order": "none"}, "notes_on_the_results": {"on_the_method": {"known_error": "In our tests on ten ionic halides to which it gave 4 to 6 eV, HSE06 was 1.1 to 2.6 eV narrower than the measured band gap."}}, "run_times": {"this_property": ["HSE06 single point with band energies, 2 runs (9 atoms, 36 k-points): 14 s (bands at 2 k-points) and 21 s (bands at 3 k-points) on 16 vCPUs (Intel Xeon).", "HSE06+SOC single point with band energies (9 atoms, 36 k-points, bands at 3 k-points): 1.8 min on 16 vCPUs (Intel Xeon).", "Together these used 38 vCPU-minutes."]}}